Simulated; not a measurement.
{"series": "The ions of Zr(NMe2)₄₋ₙ(SMe)ₙ, in the gas", "what_changes": "the number of NMe2 ligands that SMe replaces, n", "about": "These values are gathered from the members' own records, and the series may have further members that aren't given here. A pair of members is compared in the methods that have both. The methods disagree on it if two put it in opposite orders, each by more than any stated margin, and it's otherwise too close to tell if one is within that margin. Signs are counted likewise. A percentage is null where the mean size is within the margin. Agreement between methods doesn't show that they're right.", "quantities": [{"quantity": "the vertical ionisation energy, in eV", "methods_and_checks": ["Single points in PySCF, in a triple-zeta basis with diffuse functions (quadruple zeta for CCSD(T)), on ωB97X-D3(BJ) structures, with a shared spin–orbit shift and, unless the value is vertical, zero-point energy. A member may never have been made. The check that follows covers only the members that are marked as within it. On 24 measured vertical ionisation energies of transition metals' compounds (d⁰ and d¹⁰ halides and oxides, metallocenes and two carbonyls), ωB97M-V is off by a mean of 0.22 eV (2.3%), which passes the limit of 5% that was set beforehand, as do its trends."], "members": [{"member": "Zr(NMe2)4", "ωB97M-V": 7.52, "PBE0-D3(BJ)": 7.03, "r²SCAN-D4": 6.68, "B2GP-PLYP-D3(BJ)": 7.3}, {"member": "Zr(NMe2)3(SMe)", "ωB97M-V": 7.85, "PBE0-D3(BJ)": 7.38, "r²SCAN-D4": 7.1, "B2GP-PLYP-D3(BJ)": 7.81}, {"member": "Zr(SMe)4", "ωB97M-V": 8.83, "PBE0-D3(BJ)": 8.39, "r²SCAN-D4": 8.12, "B2GP-PLYP-D3(BJ)": 8.62}], "agreement": {"margin": 0.05, "all methods": {"on_each_member's_sign": {"agree": 3, "disagree": 0}, "on_each_pair's_order": {"agree": 3, "disagree": 0}}, "PBE0-D3(BJ) against ωB97M-V": {"on_each_member's_sign": {"agree": 3, "disagree": 0}, "on_each_pair's_order": {"agree": 3, "disagree": 0}, "mean_difference": -0.467, "mean_absolute_difference_as_percent_of_the_mean_size": 5.8, "mean_absolute_difference_in_changes_between_members_as_percent_of_their_mean_size": 3.8}, "r²SCAN-D4 against ωB97M-V": {"on_each_member's_sign": {"agree": 3, "disagree": 0}, "on_each_pair's_order": {"agree": 3, "disagree": 0}, "mean_difference": -0.767, "mean_absolute_difference_as_percent_of_the_mean_size": 9.5, "mean_absolute_difference_in_changes_between_members_as_percent_of_their_mean_size": 9.9}, "B2GP-PLYP-D3(BJ) against ωB97M-V": {"on_each_member's_sign": {"agree": 3, "disagree": 0}, "on_each_pair's_order": {"agree": 3, "disagree": 0}, "mean_difference": -0.157, "mean_absolute_difference_as_percent_of_the_mean_size": 1.9, "mean_absolute_difference_in_changes_between_members_as_percent_of_their_mean_size": 13.7}}}, {"quantity": "the adiabatic ionisation energy, in eV", "methods_and_checks": ["Single points in PySCF, in a triple-zeta basis with diffuse functions (quadruple zeta for CCSD(T)), on ωB97X-D3(BJ) structures, with a shared spin–orbit shift and, unless the value is vertical, zero-point energy. A member may never have been made. Each ion has the lowest form that any start reached. Other isomers weren't searched for, and may lie lower. The check that follows covers only the members that are marked as within it. On 23 measured adiabatic ionisation energies of transition metals' compounds (small oxides, carbonyls, Cp compounds and three monofluorides), ωB97M-V is off by a mean of 0.22 eV (2.9%), which passes the limit of 5% that was set beforehand, as do its trends."], "members": [{"member": "Zr(NMe2)4", "ωB97M-V": 6.79, "PBE0-D3(BJ)": 6.61, "r²SCAN-D4": 6.46, "B2GP-PLYP-D3(BJ)": 6.74}, {"member": "Zr(NMe2)3(SMe)", "ωB97M-V": 7.13, "PBE0-D3(BJ)": 6.93, "r²SCAN-D4": 6.79, "B2GP-PLYP-D3(BJ)": 7.08}, {"member": "Zr(SMe)4", "ωB97M-V": 8.13, "PBE0-D3(BJ)": 7.88, "r²SCAN-D4": 7.85, "B2GP-PLYP-D3(BJ)": 8.04}], "agreement": {"margin": 0.05, "all methods": {"on_each_member's_sign": {"agree": 3, "disagree": 0}, "on_each_pair's_order": {"agree": 3, "disagree": 0}}, "PBE0-D3(BJ) against ωB97M-V": {"on_each_member's_sign": {"agree": 3, "disagree": 0}, "on_each_pair's_order": {"agree": 3, "disagree": 0}, "mean_difference": -0.21, "mean_absolute_difference_as_percent_of_the_mean_size": 2.9, "mean_absolute_difference_in_changes_between_members_as_percent_of_their_mean_size": 5.2}, "r²SCAN-D4 against ωB97M-V": {"on_each_member's_sign": {"agree": 3, "disagree": 0}, "on_each_pair's_order": {"agree": 3, "disagree": 0}, "mean_difference": -0.317, "mean_absolute_difference_as_percent_of_the_mean_size": 4.3, "mean_absolute_difference_in_changes_between_members_as_percent_of_their_mean_size": 4.5}, "B2GP-PLYP-D3(BJ) against ωB97M-V": {"on_each_member's_sign": {"agree": 3, "disagree": 0}, "on_each_pair's_order": {"agree": 3, "disagree": 0}, "mean_difference": -0.0633, "mean_absolute_difference_as_percent_of_the_mean_size": 0.9, "mean_absolute_difference_in_changes_between_members_as_percent_of_their_mean_size": 3.0}}}, {"quantity": "the adiabatic electron affinity, in eV", "methods_and_checks": ["Single points in PySCF, in a triple-zeta basis with diffuse functions (quadruple zeta for CCSD(T)), on ωB97X-D3(BJ) structures, with a shared spin–orbit shift and, unless the value is vertical, zero-point energy. A member may never have been made. Each ion has the lowest form that any start reached. Other isomers weren't searched for, and may lie lower. The check that follows covers only the members that are marked as within it. On 36 measured adiabatic electron affinities of transition metals' compounds (mostly oxides and carbonyls, with only two halides), ωB97M-V is off by a mean of 0.20 eV (9.8%), which passes the limit of 12% that was set beforehand, as do its trends."], "members": [{"member": "Zr(NMe2)4", "note": "In ωB97M-V the anion lies above the neutral and a free electron, so it's at best metastable.", "ωB97M-V": -0.39, "PBE0-D3(BJ)": -0.37, "r²SCAN-D4": -0.34, "B2GP-PLYP-D3(BJ)": -0.56}, {"member": "Zr(NMe2)3(SMe)", "ωB97M-V": 0.03, "PBE0-D3(BJ)": 0.03, "r²SCAN-D4": 0.03, "B2GP-PLYP-D3(BJ)": -0.15}, {"member": "Zr(SMe)4", "ωB97M-V": 1.36, "PBE0-D3(BJ)": 1.28, "r²SCAN-D4": 1.23, "B2GP-PLYP-D3(BJ)": 1.14}], "agreement": {"margin": 0.05, "all methods": {"on_each_member's_sign": {"agree": 2, "disagree": 0, "too_close_to_tell": 1}, "on_each_pair's_order": {"agree": 3, "disagree": 0}}, "PBE0-D3(BJ) against ωB97M-V": {"on_each_member's_sign": {"agree": 2, "disagree": 0, "too_close_to_tell": 1}, "on_each_pair's_order": {"agree": 3, "disagree": 0}, "mean_difference": -0.02, "mean_absolute_difference_as_percent_of_the_mean_size": 5.6, "mean_absolute_difference_in_changes_between_members_as_percent_of_their_mean_size": 5.7}, "r²SCAN-D4 against ωB97M-V": {"on_each_member's_sign": {"agree": 2, "disagree": 0, "too_close_to_tell": 1}, "on_each_pair's_order": {"agree": 3, "disagree": 0}, "mean_difference": -0.0267, "mean_absolute_difference_as_percent_of_the_mean_size": 10.1, "mean_absolute_difference_in_changes_between_members_as_percent_of_their_mean_size": 10.3}, "B2GP-PLYP-D3(BJ) against ωB97M-V": {"on_each_member's_sign": {"agree": 2, "disagree": 0, "too_close_to_tell": 1}, "on_each_pair's_order": {"agree": 3, "disagree": 0}, "mean_difference": -0.19, "mean_absolute_difference_as_percent_of_the_mean_size": 32.0, "mean_absolute_difference_in_changes_between_members_as_percent_of_their_mean_size": 2.9}}}, {"quantity": "the peak of the total cross section for ionisation by electrons, in Å²", "methods_and_checks": ["The binary-encounter-Bethe (BEB) model, on PySCF's Hartree–Fock orbitals with its threshold moved to DFT's ionisation energy, or on G₀W₀'s levels from ωB97X-D3(BJ). Both have core potentials beyond Ne. On 1 measured peak cross section of a transition metal's compound, BEB on Hartree–Fock's levels is off by 0.30 Å² (2.0%), but that is too few to judge."], "members": [{"member": "Zr(NMe2)4", "BEB on Hartree–Fock's levels": 35.9, "BEB on G₀W₀'s levels": 41.2}, {"member": "Zr(NMe2)3(SMe)", "BEB on Hartree–Fock's levels": 33.9, "BEB on G₀W₀'s levels": 39.4}, {"member": "Zr(SMe)4", "BEB on Hartree–Fock's levels": 30.3, "BEB on G₀W₀'s levels": 34.4}], "agreement": {"BEB on G₀W₀'s levels against BEB on Hartree–Fock's levels": {"on_each_member's_sign": {"agree": 3, "disagree": 0}, "on_each_pair's_order": {"agree": 3, "disagree": 0}, "mean_difference": 4.97, "mean_absolute_difference_as_percent_of_the_mean_size": 14.9, "mean_absolute_difference_in_changes_between_members_as_percent_of_their_mean_size": 25.0}}}, {"quantity": "the mean static electronic polarisability, in Å³", "methods_and_checks": ["ωB97M-V without its VV10 term, in PySCF, with all electrons in x2c-TZVPPall and diffuse functions. The polarisability is the electronic part alone, from the dipole in small static fields. The check that follows covers only the members that are marked as within it. On 16 measured polarisabilities (of hydrides, halides, three metallocenes and OsO4), ωB97M-V is off by a mean of 0.31 Å³ (3.6%), which passes the limit of 6% that was set beforehand, as do its trends."], "members": [{"member": "Zr(NMe2)4", "ωB97M-V": 27.8}, {"member": "Zr(NMe2)3(SMe)", "ωB97M-V": 27.6}, {"member": "Zr(SMe)4", "ωB97M-V": 26.8}]}]}